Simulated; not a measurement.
{"material": "amorphous Hf₅₃Y₃₃Zr₁₄ oxide", "family": "amorphous high-κ oxides", "design": {"base": "Hf", "second": "Zr", "second_percent": 14, "third": "Y", "third_percent": 33, "fourth": null, "fourth_percent": 0, "nitrogen": 0}, "nominal_atomic_percent": {"Hf": 18.69, "O": 64.73, "Y": 11.64, "Zr": 4.94}, "method": "One cell of this glass, which learned potentials quenched from the melt and DFT then relaxed. One cell's values scatter about the glass's. Springs kept the hot anions from pairing. So fast a quench leaves more disorder than a real glass has, and the composition may really crystallise or unmix. VASP then calculated the cells in r²SCAN+rVV10 at one k-point, without spin. A cell counts as relaxed if no force is over 0.15 eV/Å. A learned potential proposes how the ions follow a strain or a field, and directions in which it slides are pinned. That can leave one cell's modulus a fifth too high. The moduli are Voigt's averages, an upper bound. Neighbours are counted within 1.32 times the cation's usual distance to its three nearest anions, and their means are over the cations. The mean bond length averages each kind of bond's median. The formation energy is from the elements' crystals and molecules, whose runs had their own cutoff and k-meshes, with no correction. The electrons' responses are plain r²SCAN's. The spectrum is of independent electrons on a finer mesh, with the empty bands raised by HSE06's shift. Tauc's line is fitted where α is 30,000 to 200,000 per cm, and no gap is given where it ends well below the cells' lowest transitions. The index is at 633 nm, from ε∞ in a finite field, with that spectrum's dispersion.", "check_against_measurements": {"summary": "Against measurements on dense films and bulk glasses of oxides and oxynitrides, this method's mean error, and its root-mean-square error in a change, were: density 1% low and 5% (45 cases); Young's modulus 18% low and 21% (29 cases); index 1% high and 3% (34 cases); dielectric constant κ 3% low and 37% (76 cases); Tauc gap 13% low and 23% (31 cases, and 1 with no value). Over amorphous materials of all sorts, they were 1% high and 2% for 50 bond lengths, and 1% high and 13% for 53 coordination numbers. No formation energy or thermal conductivity was compared.", "properties": {"density": {"bar": "met", "least_change_taken_as_resolved": "12%"}, "Young's modulus": {"bar": "missed, with an error in a change of 21% (23% among films), against a bar of 11% and 64% for predicting no change", "least_change_taken_as_resolved": "26%"}, "refractive index": {"bar": "missed, with an error in a change of 4.1% among films, against a bar of 3.5% and 19% for predicting no change", "least_change_taken_as_resolved": "7%"}, "dielectric constant κ": {"bar": "missed, with an error in a change of 37% (45% among films), against a bar of 15% and 90% for predicting no change", "least_change_taken_as_resolved": "57%"}, "Tauc gap": {"bar": "missed, with an error in a change of 23%, against a bar of 9% and 39% for predicting no change", "least_change_taken_as_resolved": "26%"}, "mean bond length": {"bar": "missed, with an error in a change of 2.7% among films, against a bar of 2% and 22% for predicting no change", "least_change_taken_as_resolved": "4%"}, "mean coordination number": {"bar": "missed, with an error in a change of 13% (15% among films), against a bar of 10% and 69% for predicting no change", "least_change_taken_as_resolved": "17%"}}}, "atoms_in_the_cell": {"Hf": 19, "O": 66, "Y": 12, "Zr": 5}, "density_g_per_cm3": 7.53, "youngs_modulus_gpa": 133.676, "mean_coordination": 6.389, "mean_bond_length_angstrom": 2.169, "formation_energy_ev_per_atom": -3.784, "static_dielectric_constant": 22.362, "refractive_index": 2.071, "tauc_gap_ev": 5.513, "bulk_modulus_gpa": 133.945, "shear_modulus_gpa": 50.116, "electronic_dielectric_constant": 4.165, "hse06_gap_between_levels_at_gamma_ev": 5.44, "failures": [], "structure_from_the_learned_potential": {"cubic_cell_side_angstrom": 10.977, "positions_angstrom": {"Hf": [[6.775, 0.708, 7.844], [9.432, 1.981, 9.949], [4.443, 6.613, 5.634], [7.25, 7.376, 2.789], [2.008, 8.088, 8.777], [8.213, 0.6, 4.859], [10.327, 0.674, 1.806], [4.949, 9.82, 5.006], [3.074, 10.898, 8.053], [9.669, 6.052, 5.471], [4.801, 2.121, 3.467], [6.828, 4.563, 4.225], [10.721, 7.981, 0.856], [10.313, 2.988, 4.426], [4.522, 3.253, 6.68], [8.472, 3.34, 6.999], [1.935, 2.592, 0.616], [5.562, 10.403, 1.858], [1.865, 8.166, 5.578]], "O": [[9.624, 2.518, 2.565], [10.329, 6.049, 0.422], [3.319, 10.083, 6.225], [10.606, 4.949, 3.715], [8.388, 4.605, 8.571], [6.25, 9.125, 3.32], [0.891, 3.999, 1.625], [9.094, 9.754, 5.764], [1.498, 3.398, 9.572], [3.985, 9.404, 1.102], [8.47, 7.483, 4.59], [9.475, 8.16, 10.077], [9.318, 10.68, 3.291], [10.049, 2.633, 8.217], [3.944, 1.736, 5.37], [1.239, 6.194, 8.973], [4.746, 1.051, 8.148], [6.764, 1.102, 3.379], [6.814, 7.185, 8.793], [9.009, 3.542, 0.244], [10.275, 4.168, 6.195], [1.328, 2.897, 4.802], [8.226, 2.816, 4.838], [2.993, 1.115, 10.476], [0.817, 8.651, 7.275], [0.131, 7.341, 4.985], [6.504, 10.826, 5.891], [1.467, 10.173, 9.092], [4.536, 3.682, 8.726], [6.486, 2.858, 7.153], [6.737, 9.617, 0.389], [4.994, 3.83, 4.748], [5.883, 3.718, 2.489], [8.443, 1.203, 6.872], [0.851, 9.849, 4.839], [10.577, 9.997, 0.628], [2.718, 4.178, 7.174], [9.085, 8.097, 2.177], [0.789, 8.258, 2.576], [1.347, 0.721, 2.163], [6.05, 6.902, 1.186], [3.086, 7.377, 7.086], [8.078, 5.291, 2.719], [3.368, 5.771, 2.068], [4.212, 0.054, 3.439], [2.614, 6.215, 4.778], [7.859, 5.105, 5.858], [3.8, 9.191, 9.044], [6.227, 3.944, 10.865], [1.643, 8.122, 10.948], [1.601, 0.958, 7.032], [10.368, 1.183, 5.247], [5.436, 1.321, 1.211], [5.901, 6.334, 4.039], [5.203, 5.291, 6.838], [8.624, 0.727, 0.609], [3.509, 3.815, 0.113], [9.436, 6.964, 7.212], [7.277, 1.636, 9.578], [9.646, 0.079, 9.099], [3.582, 8.424, 4.283], [4.378, 6.133, 10.097], [0.132, 1.654, 0.084], [7.257, 9.857, 8.601], [3.131, 2.694, 2.574], [5.644, 8.203, 6.041]], "Y": [[2.035, 0.756, 4.568], [7.618, 8.267, 6.978], [10.677, 10.66, 7.131], [7.363, 2.485, 1.387], [0.966, 3.01, 7.252], [2.091, 4.544, 3.464], [9.874, 6.13, 9.153], [2.92, 7.823, 2.271], [5.463, 8.173, 10.148], [6.282, 5.094, 8.814], [1.933, 10.363, 0.245], [4.941, 2.154, 10.185]], "Zr": [[4.973, 5.123, 0.993], [10.062, 8.869, 4.022], [8.557, 9.935, 10.326], [2.84, 4.789, 9.218], [9.922, 4.609, 1.705]]}}, "structure_relaxed_by_dft": {"cubic_cell_side_angstrom": 10.96, "positions_angstrom": {"Hf": [[6.767, 0.697, 7.819], [9.398, 1.987, 9.917], [4.437, 6.614, 5.636], [7.231, 7.377, 2.798], [1.994, 8.081, 8.764], [8.2, 0.587, 4.837], [10.314, 0.678, 1.791], [4.91, 9.829, 5.039], [3.041, 10.922, 8.114], [9.644, 6.043, 5.459], [4.782, 2.114, 3.441], [6.805, 4.552, 4.222], [10.713, 7.961, 0.856], [10.296, 2.989, 4.407], [4.518, 3.245, 6.662], [8.461, 3.321, 6.977], [1.921, 2.585, 0.597], [5.574, 10.392, 1.881], [1.856, 8.163, 5.584]], "O": [[9.614, 2.515, 2.542], [10.342, 6.031, 0.415], [3.299, 10.084, 6.26], [10.594, 4.946, 3.704], [8.385, 4.562, 8.565], [6.249, 9.113, 3.341], [0.89, 3.98, 1.611], [9.077, 9.74, 5.748], [1.492, 3.404, 9.549], [3.997, 9.391, 1.111], [8.453, 7.468, 4.584], [9.488, 8.136, 10.058], [9.301, 10.663, 3.275], [10.048, 2.598, 8.18], [3.956, 1.711, 5.362], [1.228, 6.181, 8.946], [4.757, 1.04, 8.137], [6.745, 1.076, 3.348], [6.824, 7.164, 8.801], [8.99, 3.549, 0.232], [10.257, 4.157, 6.174], [1.329, 2.898, 4.789], [8.21, 2.808, 4.805], [2.979, 1.094, 10.37], [0.798, 8.645, 7.267], [0.127, 7.33, 4.992], [6.497, 10.816, 5.882], [1.425, 10.146, 9.098], [4.535, 3.674, 8.705], [6.478, 2.837, 7.115], [6.741, 9.59, 0.415], [4.961, 3.823, 4.722], [5.871, 3.714, 2.484], [8.447, 1.19, 6.845], [0.852, 9.837, 4.832], [10.548, 9.976, 0.628], [2.737, 4.193, 7.148], [9.076, 8.074, 2.174], [0.801, 8.262, 2.577], [1.356, 0.727, 2.125], [6.033, 6.892, 1.196], [3.083, 7.368, 7.094], [8.06, 5.278, 2.724], [3.365, 5.753, 2.068], [4.196, 0.044, 3.437], [2.605, 6.218, 4.766], [7.846, 5.082, 5.856], [3.775, 9.198, 9.054], [6.222, 3.938, 10.848], [1.653, 8.097, 10.945], [1.598, 0.977, 7.037], [10.361, 1.177, 5.211], [5.409, 1.324, 1.211], [5.896, 6.332, 4.048], [5.224, 5.279, 6.812], [8.61, 0.738, 0.602], [3.507, 3.803, 0.107], [9.417, 6.941, 7.204], [7.27, 1.66, 9.544], [9.603, 0.076, 9.085], [3.586, 8.411, 4.304], [4.368, 6.132, 10.081], [0.119, 1.656, 0.07], [7.219, 9.838, 8.612], [3.118, 2.68, 2.548], [5.628, 8.205, 6.056]], "Y": [[2.026, 0.755, 4.583], [7.607, 8.255, 6.982], [10.647, 10.671, 7.126], [7.354, 2.49, 1.377], [0.972, 3.036, 7.233], [2.095, 4.537, 3.458], [9.863, 6.105, 9.143], [2.936, 7.809, 2.279], [5.451, 8.172, 10.138], [6.288, 5.078, 8.801], [1.948, 10.331, 0.262], [4.943, 2.148, 10.16]], "Zr": [[4.968, 5.112, 1.001], [10.053, 8.853, 4.013], [8.552, 9.907, 10.333], [2.848, 4.797, 9.203], [9.896, 4.61, 1.7]]}}, "run_times": ["melt and quench on the learned potential PET-MAD-S 1.6 (with VASP's single points, to correct its pressure), 6 runs (102 atoms): 5,799 to 9,029 s each on 4 vCPUs (AMD EPYC, Intel Xeon).", "r²SCAN+rVV10 relaxation in VASP, 6 runs (102 atoms): 537 to 3,599 s each on 16 vCPUs (AMD EPYC).", "r²SCAN response to a field in VASP, 4 runs (102 atoms): 1,425 to 3,639 s each on 16 vCPUs (AMD EPYC, Intel Xeon).", "r²SCAN+rVV10 force constants in VASP, 4 runs (102 atoms): 783 to 1,327 s each on 16 vCPUs (AMD EPYC).", "r²SCAN+rVV10 elastic constants in VASP, 6 runs (102 atoms): 999 to 1,491 s each on 16 vCPUs (AMD EPYC, Intel Xeon).", "HSE06 levels in VASP, 4 runs (102 atoms): 230 to 471 s each on 16 vCPUs (AMD EPYC, Intel Xeon).", "r²SCAN optical spectrum in VASP, 4 runs (102 atoms): 674 to 2,256 s each on 16 vCPUs (AMD EPYC, Intel Xeon)."]}